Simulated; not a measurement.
{"material": "amorphous Si₈₇B₁₃ oxide", "nominal_atomic_percent": {"B": 4.43, "O": 65.93, "Si": 29.64}, "how_its_cells_were_made": "The learned potential PET-MAD-S 1.6 cooled 6 melts of about 99 atoms (starting temperature 4400 to 4500 K) at 120 K/ps, with its pressure corrected to DFT's, to 45% of their starting temperature, and then to 300 K in a few ps. VASP, in r²SCAN+rVV10 without spin, then relaxed each glass's atoms and volume at 0 K. Springs kept the hot anions from pairing. So fast a quench leaves more disorder than a real glass has, and the composition may really crystallise or unmix.", "cell": "Number 2 of 6. One cell's values scatter about the glass's.", "atoms_in_the_cell": {"B": 4, "O": 64, "Si": 29}, "structure": {"method": "A learned potential's quench, last relaxed in r²SCAN+rVV10 by our DFT code.", "cubic_cell_side_angstrom": 11.41, "positions_angstrom": {"B": [[3.23, 1.66, 3.74], [0.53, 6.8, 9.49], [7.54, 7.78, 10.19], [2.67, 6.19, 9.9]], "O": [[11.2, 9.21, 4.62], [2.99, 1.01, 9.04], [1.74, 1.21, 1.1], [9.27, 3.29, 6.32], [11.08, 7.62, 8.81], [1.28, 3.09, 9.17], [3.39, 10.54, 1.48], [9.05, 10.38, 3.78], [1.75, 7.23, 9.88], [7.7, 10.1, 1.61], [3.4, 2.98, 10.76], [3.23, 8.23, 6.11], [0.06, 8.52, 2.06], [5.97, 0.36, 3.68], [10.19, 10.65, 1.31], [10.47, 8.67, 11.02], [3.86, 10.18, 7.89], [1.16, 6.69, 5.59], [2.09, 8.46, 3.78], [3.74, 1.08, 4.89], [4.33, 10.59, 10.43], [8.3, 6.37, 4.48], [3.27, 6.3, 4.13], [8.85, 8.59, 5.72], [5.45, 9.12, 0.9], [8.55, 8.21, 9.37], [10.15, 10.13, 8.76], [9.13, 3.53, 3.52], [5.49, 8.15, 7.31], [0.2, 5.48, 9.76], [6.77, 5.23, 2.55], [11.18, 4.47, 4.9], [6.1, 1.08, 6.21], [10.52, 1.84, 4.43], [7.86, 11.16, 7.76], [2.98, 5.57, 11.06], [5.76, 6.36, 4.71], [7.61, 7.88, 0.14], [7.62, 2.33, 8.08], [4.66, 4.38, 1.2], [8.84, 1.11, 2.31], [6.35, 2.63, 2.25], [4.0, 1.68, 2.6], [4.98, 10.17, 5.56], [1.97, 2.17, 3.58], [4.77, 4.1, 3.83], [6.48, 7.22, 9.55], [1.1, 10.2, 0.28], [10.04, 3.65, 8.78], [7.66, 6.71, 7.11], [3.89, 4.96, 6.19], [10.11, 6.35, 6.37], [1.2, 10.73, 2.86], [3.15, 5.84, 8.67], [3.81, 3.36, 8.21], [5.59, 0.68, 8.73], [5.61, 5.45, 7.98], [9.98, 10.84, 6.21], [10.0, 1.25, 7.99], [0.59, 4.77, 7.31], [6.93, 7.82, 2.72], [5.63, 0.38, 1.01], [11.16, 2.56, 2.01], [2.04, 3.81, 1.44]], "Si": [[4.12, 4.88, 7.78], [9.76, 9.75, 5.07], [9.88, 2.18, 2.93], [5.65, 4.07, 2.44], [1.38, 2.47, 2.06], [4.71, 10.51, 0.57], [8.71, 6.99, 5.93], [5.18, 0.31, 5.11], [9.49, 11.16, 7.7], [0.08, 5.6, 6.03], [0.77, 9.23, 3.35], [11.16, 9.47, 0.79], [0.16, 4.21, 8.77], [4.18, 11.32, 9.0], [1.88, 11.06, 1.41], [5.55, 1.23, 2.37], [2.44, 7.42, 4.94], [2.84, 2.61, 9.28], [3.26, 4.18, 0.42], [10.03, 3.34, 4.91], [6.78, 0.98, 7.69], [10.07, 8.69, 9.47], [9.21, 2.65, 7.81], [6.31, 6.91, 7.96], [8.92, 10.9, 2.26], [6.96, 6.45, 3.59], [4.39, 9.18, 6.72], [6.93, 8.69, 1.36], [4.44, 5.4, 4.74]]}}, "density": {"method": "The volume that VASP's r²SCAN+rVV10 gave after the learned potential's quench.", "known_error": "It was 4% from the measured density (root mean square) in 45 oxide glasses and dense films.", "g_per_cm3": 2.1}, "thermal_conductivity": {"method": "Calculated by the harmonic theory of Allen and Feldman, in r²SCAN+rVV10 without spin, by our plane-wave PAW DFT code. That relaxed the cell's atoms again at its volume, to 0.003 eV/Å, and found its force constants by perturbation theory, at 500 eV and Γ. They were interpolated to 4×4×4 wavevectors, with the long-ranged forces of the Born charges. A mode's diffusivity sums its couplings to the others by the heat flux, and we gave that sum's delta function a Gaussian's standard deviation of 1.6 meV, which is four spacings of the lower half of the modes. The modes have Bose–Einstein statistics, and the structure is frozen at every temperature. Anharmonicity, the long free paths of sound waves, any electrons' heat and a film's interfaces are left out.", "known_error": "It usually reads low, and it failed its check on films. For about 55 bulk oxide glasses at room temperature, it gave a median 0.8 of the measured value, and 0.65 to 1.1 for eight in ten. About a quarter of those were measured as diffusivities, which we multiplied by our own heat capacities. For 19 oxide and nitride films the median was 0.8 too, but that range was 0.5 to 1.6, and it predicted the changes between one laboratory's films no better than assuming none. In–Zn and In–Ga–Zn oxides read 0.45 to 0.75, and no oxide of Hf or Zr could be checked. Other temperatures are nearly unchecked, and the cold values can be much lower still, as Si₃N₄'s was at 100 K.", "at_300_k_w_per_m_k": 0.878, "along_x_y_and_z_at_300_k_w_per_m_k": [0.872, 0.809, 0.952], "by_temperature_w_per_m_k": {"100 K": 0.454, "150 K": 0.617, "200 K": 0.731, "250 K": 0.815, "300 K": 0.878, "400 K": 0.965, "500 K": 1.02, "600 K": 1.06}}, "dielectric_response": {"method": "Perturbation theory in r²SCAN+rVV10 by our DFT code, on a shifted 2×2×2 mesh, with the ions' part from the harmonic modes at Γ. One soft mode can dominate that part in a cell.", "known_error": "These weren't themselves checked against measurements. In 356 oxide cells both constants were a median 2% above those of a method in VASP, whose static constant erred by about 25% against measured oxides. That one was 1.6 to 1.8 times too high for five of nine films with much La or Zr, and only 0.4 to 0.6 of the four highest measured constants, those of Nb₂O₅, SrTa₂O₆, LaLuO₃ and a bismuth borate.", "electronic_dielectric_constant": 2.08, "static_dielectric_constant": 3.54, "mean_born_charges_e": {"B": 2.17, "O": -1.58, "Si": 3.18}}, "run_times": ["r²SCAN+rVV10 relaxation, perturbation theory with a field and Allen–Feldman sums in our DFT code (97 atoms): 473 s on 16 vCPUs (AMD EPYC)."]}